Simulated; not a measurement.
{"formula": "CsPd2F5", "space_group": "Imma", "property": "dielectric response", "method": {"name": "r²SCAN finite displacements for the vibrations and the Born charges, by forces and Berry phases, and HSE06 perturbation theory for the electronic permittivity, at 0 K, in its magnetic order", "program": "dft", "known_error": "In our tests of this method on magnetic insulators in which HSE06 gave a value, most of them with a U, the electronic permittivity was typically 5% from the measured one (12 crystals, whose mean errors reached 10%), and the static one typically 7% (15, many measured at room temperature, whose mean errors reached 21%), but no tested crystal had a moment on a 4d or 5d metal."}, "notes": ["Perturbation theory here doesn't take r²SCAN with spin, so the electronic permittivity is HSE06's, on the same structure.", "The indices and the reflectance, at normal incidence, hold well below the gap and above the vibrations, and the polarisability is by Clausius and Mossotti's relation. A single permittivity is a mean over directions, and the single index and the reflectance follow from the mean electronic permittivity. The principal indices are listed lowest first, and the birefringence is their spread.", "Tensors have x along a and y in the plane of a and b, and a Born tensor is that of the atom at its site's listed position, with a row for each direction of the field. An element's sites are numbered in the structure's order.", "The listed frequencies are harmonic, at Γ and transverse, with each degenerate set given once. Stability away from Γ wasn't calculated.", "The remaining notes are on the crystal's structure and ground state.", "r²SCAN can choose the wrong magnetic order, or give one to a crystal that really has none."], "caution": "Some of these results are doubtful; see the notes after them.", "values": {"static_permittivity": 6.01, "electronic_permittivity": 2.88, "ionic_permittivity": 3.13, "refractive_index": 1.7, "principal_refractive_indices": [1.643, 1.708, 1.738], "birefringence": 0.095, "reflectance_below_the_gap": 0.067, "electronic_polarisability_Å3_per_formula_unit": 12.6, "static_permittivity_tensor": [[5.16, 0, 0], [0, 5.59, 0], [0, 0, 7.29]], "electronic_permittivity_tensor": [[2.7, 0, 0], [0, 3.02, 0], [0, 0, 2.92]], "born_charges_e": [{"site": "Cs", "mean": 1.39, "tensor": [[1.42, 0, 0], [0, 1.49, 0], [0, 0, 1.27]]}, {"site": "Pd1", "mean": 2.42, "tensor": [[2.32, 0, 0], [0, 2.68, 0.1], [0, 0.25, 2.25]]}, {"site": "Pd2", "mean": 1.74, "tensor": [[0.21, 0, 0.16], [0, 2.47, 0], [-0.43, 0, 2.54]]}, {"site": "F1", "mean": -1.21, "tensor": [[-0.76, 0, 0], [0, -2.02, 0], [0, 0, -0.85]]}, {"site": "F2", "mean": -1.08, "tensor": [[-0.8, -0.19, -0.33], [-0.1, -1.15, -0.7], [-0.23, -0.75, -1.3]]}], "infrared_active_frequencies_cm-1": [44, 71, 79, 87, 91, 104, 126, 151, 154, 182, 187, 217, 231, 241, 268, 324, 330, 333, 367, 506, 506, 519], "permittivity_that_each_adds": [0.96, 0.52, 0.25, 0.01, 0.0, 0.03, 0.01, 0.12, 0.02, 0.12, 0.06, 0.02, 0.01, 0.01, 0.08, 0.03, 0.0, 0.19, 0.25, 0.19, 0.24, 0.02], "other_optical_frequencies_cm-1": [49, 61, 64, 66, 89, 92, 122, 126, 170, 179, 201, 219, 220, 243, 246, 280, 337, 357, 436, 475, 479, 510, 520], "highest_polar_longitudinal_frequency_cm-1": 570}, "structure": {"cell": {"a": 6.47, "b": 7.925, "c": 10.732}, "sites": [["Cs", "4e", 0, 0.25, 0.6105], ["Pd", "4a", 0, 0, 0], ["Pd", "4c", 0.25, 0.25, 0.25], ["F", "4e", 0, 0.25, 0.9174], ["F", "16j", 0.2542, 0.0736, 0.1204]], "relaxed_in": "r²SCAN", "starting_structure": "a measured one from the Crystallography Open Database"}, "ground_state": {"method": "r²SCAN", "program": "dft", "energy_above_hull_meV_per_atom": 0, "magnetic_order": "antiferromagnetic"}, "notes_on_the_results": {"notes": ["Of the 3.13 that the ions add to the mean permittivity, 0.96 comes from the vibration at 44 cm⁻¹ (kinetic energy 69% Cs and 23% Pd), 0.52 from that at 71 cm⁻¹ (68% Cs and 24% Pd) and 0.25 from that at 367 cm⁻¹ (85% F and 15% Pd). The polar vibrations' mean frequency, weighted by what each adds and taken over inverse squares, is 69 cm⁻¹.", "The lowest optical vibration's kinetic energy is 69% Cs and 23% Pd, and the highest one's 77% F and 23% Pd.", "Where the gap without exact exchange is narrow or closed, as it is here, HSE06's electronic permittivity can be far off.", "The structure's symmetry forbids piezoelectricity.", "For comparison, the crystal was relaxed again and calculated wholly in PBEsol, with a U of 3.5 eV on Pd. Its volume there is 1.3% smaller. Its gap on the k-mesh is then 1.86 eV. That gives a mean electronic permittivity of 3.33 and a static one of 6.92, with the lowest vibration at 40 cm⁻¹. That relaxation, and any run in PBEsol with phonons or Berry phases, count in this record's times, but not in its values.", "The remaining notes are on the crystal's structure and ground state.", "Without a U, the gap in r²SCAN of a compound with moments on an open d shell can be several times too narrow."]}, "run_times": {"this_property": ["r²SCAN finite-difference Γ-point phonons with their ground state (16 atoms, 75 k-points, spin-polarised): 8.2 min on 16 vCPUs (Intel Xeon).", "r²SCAN single point with Berry-phase polarisation, 17 runs (16 atoms, 6×6×6 k-mesh, spin-polarised): 21 s to 1.9 min each on 16 vCPUs, summing to 17 min.", "HSE06 single point (16 atoms, 32 k-points, spin-polarised): 74 s on 16 vCPUs (Intel Xeon).", "HSE06 DFPT permittivity and Born charges with their ground state (16 atoms, 32 k-points, 64-point k-mesh for the field's response in a reduced basis, 2×2×2 k-mesh for the exact exchange in that response, spin-polarised): 74 min on 32 vCPUs (AMD EPYC).", "PBEsol+U single point, 4 runs (16 atoms, spin-polarised): from 10 s (3×3×3 k-mesh, light settings) to 15 s (45 k-points) on 4 vCPUs, summing to 50 s.", "PBEsol+U single point (16 atoms, 144 k-points, spin-polarised): 17 s on 16 vCPUs (AMD EPYC).", "PBEsol+U search for the lowest filling of the orbitals, 2 runs (16 atoms, 16 k-points, spin-polarised, light settings): 9 to 11 s each on 4 vCPUs (AMD EPYC).", "PBEsol+U relaxation (16 atoms, 45 k-points, spin-polarised, 5 steps): 14 s on 16 vCPUs (AMD EPYC).", "PBEsol+U single point with band energies, 3 runs (16 atoms, 144 k-points, spin-polarised): from 17 s (bands at 42 k-points) to 20 s (bands at 30 k-points) on 16 vCPUs (AMD EPYC), summing to 55 s.", "PBEsol+U DFPT Γ-point phonons, permittivity and Born charges with their ground state (16 atoms, 72 k-points, further k-points of its own for the field's response, spin-polarised): 3.0 min on 16 vCPUs (Intel Xeon).", "Together these used 48 vCPU-hours."]}}